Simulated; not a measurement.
{"formula": "Rb2Al2Si3O10", "space_group": "Fdd2", "property": "refractive index and optical absorption", "method": {"name": "r²SCAN by independent particles, moved to HSE06's gap, without excitons, local fields, phonons or spin–orbit coupling", "program": "dft", "known_error": "In our tests on 54 crystals with direct gaps over 1.2 eV, it missed the refractive index measured below the gap by 3% on average, while Abbe numbers were about a quarter too high, and absorption near the edge was often only half the measured."}, "notes": ["The onsets share the error of HSE06's gap. In our tests on 19 crystals other than halides to which it gave over 6 eV, HSE06 missed the measured gap, mostly an edge of absorption, by 0.65 eV on average, and was usually too narrow.", "The remaining notes are on the crystal's structure and ground state.", "The gap in r²SCAN is typically 20 to 30% too narrow, by our tests."], "values": {"refractive_index_at_long_wavelengths": 1.52, "electronic_permittivity": 2.3, "refractive_index_at_589_nm": 1.53, "refractive_index_at_589_nm_by_polarisation": {"along a": 1.52, "along b": 1.53, "along c": 1.53}, "birefringence_at_long_wavelengths": 0.004, "birefringence_at_589_nm": 0.004, "abbe_number": 78, "onset_of_direct_absorption_at_1_per_μm_eV": 7.35, "onset_above_band_gap_eV": 0.83, "onset_of_direct_absorption_at_10_per_μm_eV": 8.31, "direct_absorption_at_589_nm_per_μm": 0, "efficiency_of_an_ideal_solar_cell_0.5_μm_thick_by_direct_absorption_percent": 0.0}, "structure": {"cell": {"a": 17.266, "b": 18.605, "c": 6.522}, "sites": [["Rb", "16b", 0.0464, 0.187, 0], ["Al", "16b", 0.04, 0.0933, 0.4887], ["Si", "8a", 0, 0, 0.8714], ["Si", "16b", 0.1022, 0.4668, 0.7471], ["O", "16b", 0.0452, 0.0595, 0.7384], ["O", "16b", 0.0548, 0.4175, 0.9058], ["O", "16b", 0.0599, 0.1861, 0.4813], ["O", "16b", 0.0633, 0.459, 0.5171], ["O", "16b", 0.1033, 0.0501, 0.317]], "relaxed_in": "r²SCAN", "starting_structure": "a calculated one from the Materials Project"}, "ground_state": {"method": "r²SCAN", "program": "dft", "energy_above_hull_meV_per_atom": 14, "magnetic_order": "none"}, "notes_on_the_results": {"notes": ["Every transition is moved up by 1.06 eV, which makes the least direct gap 6.52 eV, as in HSE06. That is also its band gap.", "The transition across r²SCAN's least direct gap, at Γ, is forbidden or nearly so: its Kane energy 2|p|²/m is under 0.01 eV. The first transition at that point whose mean Kane energy is 1 eV or more lies 1.32 eV higher.", "Direct absorption that is under 1 per μm, but can still matter in a thick piece, begins at the least direct gap of 6.52 eV.", "Some polarisation reaches 1 per μm at 7.19 eV, and at 7.85 eV all of them do, a spread of 0.66 eV. By axis, it is first reached at 7.19 eV along a, 7.30 eV along b and 7.85 eV along c.", "Up to 14 eV, the mean ε₂, smoothed, has a peak of 2.2 at 11.1 eV."]}, "run_times": {"this_property": ["HSE06 single point with band energies (34 atoms, 12 k-points, bands at 4 k-points): 55 s on 16 vCPUs (AMD EPYC).", "r²SCAN single point with independent-particle optics (34 atoms, 45 k-points, 109 empty bands): 10 min on 4 vCPUs (AMD EPYC).", "r²SCAN single point with independent-particle optics (34 atoms, 45 k-points, 1 k-point for the optics, 67 empty bands): 19 s on 16 vCPUs (AMD EPYC).", "Together these used 62 vCPU-minutes."]}}